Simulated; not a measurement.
{"formula": "Nb6RhPt", "space_group": "Pm-3", "property": "electric field gradients and quadrupole couplings", "method": {"name": "r²SCAN", "program": "dft", "known_error": "In our tests on 74 crystals, 83 quadrupole couplings of various elements lay typically 10% from the measured ones, and within 25% four times in five, though small ones can be far off."}, "notes": ["The gradients are for atoms at rest. Vzz is the tensor's principal value of largest size. A coupling is the size of eQVzz/h, for the isotope's tabulated quadrupole moment Q (Stone, IAEA, INDC(NDS)-0833, 2021).", "Spin–orbit coupling is left out, which can move the gradients at and beside Pt. In our tests it moved some heavy elements' by next to nothing, and Bi's in Bi₂Se₃ by over half."], "values": {"sites": {"Nb": {"Vzz_1e21_V_per_m2": 8.79, "asymmetry": 0.14, "Vzz_axis": "along ⟨100⟩ (towards a neighbouring Nb)", "isotope": "93Nb", "quadrupole_coupling_size_MHz": 68.0, "highest_NQR_line_MHz": 11.3}, "Rh": {"Vzz_1e21_V_per_m2": 0.0}, "Pt": {"Vzz_1e21_V_per_m2": 0.0}}}, "structure": {"cell": {"a": 5.16}, "sites": [["Nb", "6f", 0.2489, 0, 0.5], ["Rh", "1a", 0, 0, 0], ["Pt", "1b", 0.5, 0.5, 0.5]], "relaxed_in": "r²SCAN", "starting_structure": "a calculated one from the Open Quantum Materials Database"}, "ground_state": {"method": "r²SCAN", "program": "dft", "energy_above_hull_meV_per_atom": 0, "magnetic_order": "none"}, "notes_on_the_results": {"notes": ["Among the atoms of Nb, Vzz lies along 3 different directions.", "By Löwdin's projections, Nb's d orbitals hold 4.30 electrons, and dxy + dx²−y² − (dxz + dyz)/2 − dz² is −0.39, with z along the axis of Vzz. These counts move charge from anions to cations, so they compare only between sites with like neighbours, and to about 0.03 electron. A positive imbalance makes Vzz more positive, but uneven p orbitals, which aren't counted, often outweigh it."]}, "run_times": {"this_property": ["r²SCAN single point with electric field gradients (8 atoms, 2,662 k-points): 10 s on 16 vCPUs (Intel Xeon).", "r²SCAN single point with electric field gradients (8 atoms, 1,372 k-points): 16 s on 4 vCPUs (AMD EPYC).", "r²SCAN single point (8 atoms, 686 k-points): 13 s on 4 vCPUs (AMD EPYC).", "Together these used 4.6 vCPU-minutes."]}}